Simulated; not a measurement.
{"formula": "Ca3Si9B36C", "space_group": "R3m", "property": "Seebeck coefficient against doping and temperature", "of": {"carriers": "electrons"}, "method": {"name": "Boltzmann equation at a constant relaxation time, on r²SCAN's bands with spin–orbit coupling", "program": "The DFT code and BoltzTraP2 26.3.1", "known_error": "In our only tests with gaps over 1 eV in r²SCAN, on three oxides and TiCoSb, whose gaps reach 2.2 eV, it fell short of all 14 measured coefficients, typically by a third."}, "notes": ["BoltzTraP2 interpolated the bands from 102 k-points that symmetry leaves distinct, and misses further points near the edges by about 1 meV.", "Each mass is that of one parabolic band with as many electrons and the same conductivity or Seebeck coefficient.", "The values without an axis are for grains of all orientations side by side.", "While one sign of carrier conducts, the coefficient depends on how the relaxation time changes with energy, and not on its length. The second set of values has scattering in proportion to the density of states, which in doped crystals missed measurements by more, nearly always falling short, and sometimes had the wrong sign.", "The highest power factor is sought among the dopings of 10¹⁷ to 10²¹ per cm³ that give the coefficient the carriers' own sign, and leave the Fermi level within 0.5 eV of the gap.", "Doping only moves the Fermi level in the static crystal's bands, which is crude at 10²¹ per cm³. Phonon drag and polarons are left out, and whether the crystal can be so doped or so heated isn't calculated.", "The remaining notes are on the crystal's structure and ground state.", "The gap in r²SCAN is typically 20 to 30% too narrow, by our tests."], "caution": "Some of these results are doubtful; see the notes after them.", "structure": {"cell": {"a": 10.146, "c": 16.558}, "sites": [["Ca", "9b", 0.1661, 0.8339, 0], ["Si", "3a", 0, 0, 0.0945], ["Si", "3a", 0, 0, 0.2364], ["Si", "3a", 0, 0, 0.7116], ["Si", "9b", 0.1325, 0.8675, 0.2728], ["Si", "9b", 0.1999, 0.8001, 0.7288], ["B", "9b", 0.0858, 0.9142, 0.5632], ["B", "9b", 0.1432, 0.8568, 0.3982], ["B", "9b", 0.1855, 0.8145, 0.6034], ["B", "9b", 0.2366, 0.7634, 0.4367], ["B", "18c", 0.0007, 0.1783, 0.8642], ["B", "18c", 0.0069, 0.2952, 0.5518], ["B", "18c", 0.0393, 0.3631, 0.4505], ["B", "18c", 0.1603, 0.4908, 0.1356], ["C", "3a", 0, 0, 0.6006]], "relaxed_in": "r²SCAN", "starting_structure": "a guess, made by putting other elements into another crystal's structure, and relaxing or resizing it with learned potentials"}, "values": {"net_doping_per_cm3": [1e+18, 1e+19, 1e+20, 1e+21], "seebeck_coefficient_microvolt_per_K": {"300 K": [-484, -287, -108, -26], "600 K": [-562, -365, -175, -57], "900 K": [-614, -416, -224, -87]}, "seebeck_coefficient_with_scattering_by_density_of_states_microvolt_per_K": {"300 K": [-453, -257, -84, 25], "600 K": [-526, -329, -139, 18], "900 K": [-566, -368, -174, 0]}, "seebeck_coefficient_by_axis_microvolt_per_K": {"a": {"300 K": [-481, -284, -105, -22], "600 K": [-558, -360, -170, -49], "900 K": [-607, -409, -217, -77]}, "c": {"300 K": [-523, -325, -134, -44], "600 K": [-602, -404, -209, -89], "900 K": [-659, -461, -267, -124]}}, "conductivity_over_relaxation_time_1e18_per_ohm_m_s": {"300 K": [0.044, 0.44, 4.3, 31], "600 K": [0.042, 0.42, 4.1, 29], "900 K": [0.039, 0.39, 3.8, 27]}, "conductivity_over_relaxation_time_by_axis_1e18_per_ohm_m_s": {"a": {"300 K": [0.061, 0.6, 5.8, 37], "600 K": [0.057, 0.56, 5.4, 35], "900 K": [0.051, 0.51, 4.9, 32]}, "c": {"300 K": [0.0098, 0.1, 1.3, 18], "600 K": [0.013, 0.13, 1.4, 17], "900 K": [0.014, 0.15, 1.5, 17]}}, "undoped_seebeck_coefficient_microvolt_per_K": {"900 K": -380}, "undoped_seebeck_coefficient_with_scattering_by_density_of_states_microvolt_per_K": {"900 K": -839}, "undoped_seebeck_coefficient_by_axis_microvolt_per_K": {"a": {"900 K": -573}, "c": {"900 K": 321}}, "undoped_conductivity_over_relaxation_time_1e18_per_ohm_m_s": {"900 K": 7.8e-05}, "undoped_conductivity_over_relaxation_time_by_axis_1e18_per_ohm_m_s": {"a": {"900 K": 9.1e-05}, "c": {"900 K": 5e-05}}, "undoped_carriers_of_each_sign_per_cm3": {"900 K": 1300000000000000.0}, "fermi_level_above_the_conduction_band_bottom_eV": {"300 K": [-0.09, -0.02, 0.07, 0.37], "600 K": [-0.22, -0.1, 0.05, 0.35], "900 K": [-0.38, -0.2, 0.0, 0.32]}, "conductivity_mass_in_electron_masses": {"300 K": [0.64, 0.65, 0.66, 0.92], "600 K": [0.67, 0.67, 0.69, 0.96], "900 K": [0.72, 0.73, 0.75, 1.0]}, "seebeck_mass_in_electron_masses": {"300 K": [0.93, 0.92, 0.85, 0.87], "600 K": [0.85, 0.85, 0.83, 0.96], "900 K": [0.85, 0.85, 0.84, 1.0]}, "highest_power_factor_over_relaxation_time_1e10_W_per_m_K2_s": {"300 K": 5.3, "600 K": 13, "900 K": 22}, "doping_at_that_power_factor_per_cm3": {"300 K": 5e+19, "600 K": 1e+20, "900 K": 3e+20}, "seebeck_coefficient_at_that_power_factor_microvolt_per_K": {"300 K": -151, "600 K": -152, "900 K": -145}, "gap_of_these_bands_eV": 1.87}, "ground_state": {"method": "r²SCAN", "program": "dft", "energy_above_hull_meV_per_atom": 0, "magnetic_order": "none"}, "notes_on_the_results": {"notes": ["The bands have a gap of 1.87 eV, against a gap of 1.87 eV without spin–orbit coupling.", "Within 0.3 eV of their bottom, the conduction bands have minima at Γ (one valley).", "The undoped values hang on the gap, and the coefficient above all on the assumption that electrons and holes have the same relaxation time. At 900 K they hold only for a perfect crystal, since a real one's defects can outnumber so few carriers. At 900 K the coefficient can be tens of μV/K off, since the sums count no state over 18 kT from the Fermi level. At 300 and 600 K the gap is too wide for the sums to give them."]}, "run_times": {"this_property": ["r²SCAN+SOC single point with band energies, 3 runs (49 atoms, 3×3×3 k-mesh): from 46 s (bands at 14 k-points) to 3.1 min (bands at 82 k-points) on 16 vCPUs (Intel Xeon), summing to 5.7 min.", "BoltzTraP2, band interpolation and Boltzmann transport (49 atoms, 30 bands, 102 irreducible k-points): 4 s on 4 vCPUs (AMD EPYC).", "BoltzTraP2, band interpolation and search for valleys (49 atoms, 30 bands, 102 irreducible k-points): 3 s on 4 vCPUs (AMD EPYC).", "Together these used 91 vCPU-minutes."]}}